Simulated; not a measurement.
{"formula": "CsLiSnCl6", "space_group": "P312", "property": "refractive index and optical absorption", "method": {"name": "r²SCAN+rVV10 by independent particles, moved to HSE06's gap, without excitons, local fields, phonons or spin–orbit coupling", "program": "dft", "known_error": "In our tests on 54 crystals with direct gaps over 1.2 eV, it missed the refractive index measured below the gap by 3% on average, while Abbe numbers were about a quarter too high, and absorption near the edge was often only half the measured."}, "notes": ["The onsets rest on HSE06's gap, which is too narrow in such halides, and leave out excitons, which lower a real edge and so take back part of that error. In our tests on five, that gap lay from 1.5 eV under the measured edge of absorption to 0.3 above it.", "The remaining notes are on the crystal's structure and ground state.", "The gap of a halide in r²SCAN+rVV10 is typically 25 to 35% too narrow, by our tests."], "values": {"refractive_index_at_long_wavelengths": 1.66, "electronic_permittivity": 2.77, "refractive_index_at_589_nm": 1.69, "birefringence_at_long_wavelengths": 0.0, "birefringence_at_589_nm": 0.002, "abbe_number": 35, "onset_of_direct_absorption_at_1_per_μm_eV": 4.61, "onset_above_band_gap_eV": 0.14, "onset_of_direct_absorption_at_10_per_μm_eV": 4.81, "direct_absorption_at_589_nm_per_μm": 0, "efficiency_of_an_ideal_solar_cell_0.5_μm_thick_by_direct_absorption_percent": 0.0}, "structure": {"cell": {"a": 6.455, "c": 7.794}, "sites": [["Cs", "1a", 0, 0, 0], ["Li", "1d", "1/3", "2/3", 0.5], ["Sn", "1f", "2/3", "1/3", 0.5], ["Cl", "6l", 0.3699, 0.0113, 0.681]], "relaxed_in": "r²SCAN+rVV10", "starting_structure": "a calculated one from the Alexandria database"}, "ground_state": {"method": "r²SCAN+rVV10", "program": "dft", "energy_above_hull_meV_per_atom": 58, "magnetic_order": "none"}, "notes_on_the_results": {"notes": ["Every transition is moved up by 0.87 eV, which makes the least direct gap 4.52 eV, as in HSE06. The band gap in HSE06 is 4.47 eV, and without phonons nothing is absorbed between the two.", "The transition across r²SCAN+rVV10's least direct gap, at Γ, is forbidden or nearly so: its Kane energy 2|p|²/m is under 0.01 eV. The first transition at that point whose mean Kane energy is 1 eV or more lies 0.10 eV higher.", "Some polarisation reaches 1 per μm at 4.59 eV, and at 4.68 eV all of them do, a spread of 0.08 eV. By axis, it is first reached at 4.59 eV across c and 4.68 eV along c.", "Up to 12 eV, the mean ε₂, smoothed by 0.1 eV, has peaks of 1.1 at 5.2 eV, 5.5 at 7.6 eV and 4.4 at 9.3 eV."]}, "run_times": {"this_property": ["HSE06 single point with band energies (9 atoms, 3×3×3 k-mesh, bands at 7 k-points): 29 s on 16 vCPUs (Intel Xeon).", "r²SCAN+rVV10 single point with independent-particle optics (9 atoms, 81 k-points, 84 bands, k·p interpolation between the k-points): 44 s on 4 vCPUs (Intel Xeon).", "r²SCAN+rVV10 single point with independent-particle optics (9 atoms, 81 k-points, 1 k-point for the optics, 24 empty bands): 14 s on 4 vCPUs (AMD EPYC).", "Together these used 12 vCPU-minutes."]}}